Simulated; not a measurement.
{"formula": "Mn3CrO6", "space_group": "P1", "property": "altermagnetism and spin splitting", "method": {"name": "r²SCAN+U (U = 1.7 eV on Mn and 1 eV on Cr)", "program": "dft", "known_error": "Its classing of a given order agreed with a second analysis for all 137 antiferromagnets in our tests, so it is as sure as the calculated order and structure."}, "notes": ["These values belong to the calculated collinear order, which may well not be the real one, and another order would have others.", "The remaining notes are on the crystal's structure and ground state.", "In our tests on oxides, the gap in r²SCAN with a U missed measured ones by 0.5 eV on average, and was about as often too wide as too narrow.", "r²SCAN+U can choose the wrong magnetic order, or give one to a crystal that really has none.", "With a U, an order of the d orbitals can distort a crystal far more than it really does."], "caution": "The crystal's structure or ground state is in some doubt; see the notes after the results.", "values": {"is_altermagnet": false}, "structure": {"cell": {"a": 4.977, "b": 5.053, "c": 5.327, "alpha": 63.58, "beta": 89.66, "gamma": 61.57}, "sites": [["Mn", "1a", 0, 0, 0], ["Mn", "1a", 0.2049, 0.5889, 0.5994], ["Mn", "1a", 0.7323, 0.5334, 0.1551], ["Cr", "1a", 0.5159, 0.9695, 0.5362], ["O", "1a", 0.1419, 0.0397, 0.3267], ["O", "1a", 0.2725, 0.13, 0.7913], ["O", "1a", 0.4164, 0.4443, 0.3462], ["O", "1a", 0.5739, 0.5014, 0.8046], ["O", "1a", 0.8113, 0.7924, 0.3195], ["O", "1a", 0.9191, 0.7816, 0.8096]], "relaxed_in": "r²SCAN+U (U = 1.7 eV on Mn and 1 eV on Cr)", "starting_structure": "a calculated one from the Alexandria database"}, "ground_state": {"method": "r²SCAN+U", "program": "dft", "energy_above_hull_meV_per_atom": 72, "magnetic_order": "antiferromagnetic", "kind_of_order_is_decided_in_this_method": false}, "notes_on_the_results": {"notes": ["In the calculated order, spins are parallel out to 2.77 Å, and opposed in all of the Mn1–Mn3 pairs at 2.88 Å and in none of the Cr–Mn2 pairs at 2.91 Å. An element's sites are numbered as they come in the structure. The real crystal's pattern can be another.", "It isn't an altermagnet, since a translation takes one spin's atoms to the other's, which makes the two spins' bands the same at every k-point. None of the orders that were searched is one.", "The remaining notes are on the crystal's structure and ground state.", "The crystal's relaxation began in space group R3 with 10 atoms in the primitive cell, and didn't keep that symmetry.", "The crystal lies 72 meV per atom above another structure of this formula, one from our own calculations in space group Ia-3.", "Against the structure on which the magnetic orders were first compared, the lowest one's relaxation strains the crystal by up to 4.1% and shifts atoms by up to 0.19 Å."]}}